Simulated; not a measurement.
{"formula": "AuO", "space_group": "C2/m", "property": "spin–orbit splittings at the band edges", "method": {"name": "r²SCAN with spin–orbit coupling", "program": "dft", "known_error": "In our tests on 11 semiconductors with no atom heavier than tellurium, r²SCAN's split-off energies were typically 5% under the measured ones (in Carrier and Wei, arXiv:cond-mat/0403409), while its gaps are usually too narrow, and its spin splittings have had only one test against measurement (Sakano et al., arXiv:1205.3005)."}, "notes": ["The bands, and so the gap, were made self-consistent with spin–orbit coupling, with no atom moved.", "The crystal has an inversion, which with time reversal keeps every level twofold, so no band's spins are split.", "Coordinates of k are in the reciprocal axes of the conventional cell."], "caution": "The crystal's structure or ground state is in some doubt; see the notes after the results.", "structure": {"cell": {"a": 6.321, "b": 3.06, "c": 6.227, "beta": 81.94}, "sites": [["Au", "2a", 0, 0, 0], ["Au", "2d", 0, 0.5, 0.5], ["O", "4i", 0.0925, 0, 0.2971]], "relaxed_in": "r²SCAN+rVV10", "starting_structure": "a calculated one from the Alexandria database"}, "values": {"r²SCAN_gap_without_the_coupling_eV": 0.16, "r²SCAN_gap_with_the_coupling_eV": 0.18, "valence_top_at": "zone-boundary point k = (0.5, 0.5, 0.5)", "conduction_bottom_at": "near k = (0, 0.33, 0.5)", "valence_spin_splitting_meV": 0, "valence_spin_splitting_coefficient_α_eV_Å": 0, "conduction_spin_splitting_meV": 0, "conduction_spin_splitting_coefficient_α_eV_Å": 0}, "ground_state": {"method": "r²SCAN+rVV10", "program": "dft", "energy_above_hull_meV_per_atom": 63, "magnetic_order": "none"}, "notes_on_the_results": {"notes": ["Without the coupling, neither edge is a threefold level that lies clear of the other bands, so no split-off energy is given.", "The remaining notes are on the crystal's structure and ground state.", "The crystal's relaxation moved far from the starting structure.", "Another structure of this formula, one built by analogy with a form of AgO, in space group P2_1/c, lies 40 meV per atom below the crystal.", "In r²SCAN+rVV10, a gap as narrow as this crystal's is often half the real one, or less."]}, "run_times": {"this_property": ["r²SCAN single point, 2 runs (4 atoms): 6 s (160 k-points) and 15 s (648 k-points) on 4 vCPUs.", "r²SCAN single point with band energies, 3 runs (4 atoms, 384 k-points): from 7 s (bands at 15 k-points) to 16 s (bands at 541 k-points) on 4 vCPUs, summing to 33 s.", "r²SCAN+SOC single point with band energies (4 atoms, 288 k-points, with a search for the band edges over many further k-points): 7 s on 16 vCPUs (AMD EPYC).", "Together these used 5.5 vCPU-minutes."]}}